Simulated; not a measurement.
{"formula": "K2Na2NpS4", "space_group": "C2/m", "property": "magnetic ground state among collinear orders", "method": {"name": "r²SCAN+rVV10", "program": "dft", "known_error": "On compounds of Ce, Yb and the actinides in our tests, it told rightly whether a magnet has a net moment or is an antiferromagnet in 29 of 41, and gave moments to 30 of 43 that have no magnetic order."}, "notes": ["The moments are spins alone, and a site's is that within a sphere whose radius is about 0.4 of its atom's shortest bond.", "A label such as S1 counts that element's sites, in the structure's order.", "The values with spin–orbit coupling rest on a further run, with no atom moved and the spins started along c. All the others leave it out. A small change in an actinide's spin doesn't show that the coupling matters little.", "A partly filled 5f shell has several states in r²SCAN, and a calculation can end in one that is up to 0.1 eV per atom above the lowest, with another gap and another ranking of the magnetic orders.", "The moments on neptunium are the spins alone, without the orbital moment, which opposes the spin and is usually as large or larger. The real moments on neptunium, and their order, may be quite different, or they may vanish.", "The fillings of the 5f orbitals in these states weren't compared, so some of the difference between them may not be a coupling of the spins.", "r²SCAN puts the filled 5f levels of neptunium too high and the empty ones too low, so the real gap may be much wider than r²SCAN's.", "With spin–orbit coupling a gap in r²SCAN+rVV10 is usually too narrow, so it needn't be nearer the real one than the gap without."], "caution": "Some of these results are doubtful; see the notes after them.", "values": {"magnetic_order": "antiferromagnetic", "kind_of_order_is_decided_in_this_method": true, "net_moment_μB_per_formula_unit": 0.0, "site_moments_μB": {"Np": [2.95, -2.95], "S1": [0.04, -0.04]}, "with_spin_orbit": {"sizes_of_spin_moments_μB": {"Np": 2.78}}, "without_it_on_the_same_k_points": {"sizes_of_spin_moments_μB": {"Np": 2.95}}, "list_of_orders": [{"order": "the ground state's order (spins opposed in all of the Np–Np pairs at 4.21 Å, half at 7.59 Å and half at 8.65 Å)", "energy_meV_per_magnetic_atom": -133}, {"order": "spins opposed in none of the Np–Np pairs at 4.21 Å, all at 7.59 Å and none at 8.65 Å", "energy_meV_per_magnetic_atom": -0.5}, {"order": "parallel spins", "energy_meV_per_magnetic_atom": 0}, {"order": "spins opposed in none of the Np–Np pairs at 4.21 Å, none at 7.59 Å and all at 8.65 Å", "energy_meV_per_magnetic_atom": 0.1}]}, "structure": {"cell": {"a": 14.66, "b": 4.217, "c": 10.437, "beta": 127.42}, "sites": [["K", "4i", 0.1769, 0, 0.7948], ["Na", "4i", 0.3518, 0, 0.6184], ["Np", "2a", 0, 0, 0], ["S", "4i", 0.2096, 0, 0.2855], ["S", "4i", 0.4333, 0, 0.101]], "relaxed_in": "r²SCAN+rVV10", "starting_structure": "a calculated one from the Alexandria database"}, "ground_state": {"method": "r²SCAN+rVV10", "program": "dft", "energy_above_hull_meV_per_atom": 60}, "notes_on_the_results": {"notes": ["By their coarse meshes of k-points, the list's energies can be several meV off.", "Spins are opposed in all of the Np–Np pairs at 4.22 Å. The spins form alternating (1 1 −1) layers, 3.9 Å apart.", "This is the lowest state found from six collinear starts. The list's distances and energies, per Np, are from rougher runs with fewer k-points, on the structure relaxed from parallel spins. With the two compared states relaxed and with the full k-points, this state lies 138 meV per Np below parallel spins. The list leaves out further states, from +0.1 up."]}}